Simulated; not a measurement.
{"formula": "Tc2Cl8F", "space_group": "C2/m", "property": "plasma frequency and Fermi velocity", "method": {"name": "r²SCAN+rVV10", "program": "The DFT code and BoltzTraP2 26.3.1", "known_error": "In our tests on 28 metals, its plasma frequencies missed the measured ones by 13% in the median and were mostly too high, most of all in the magnets Fe and FeSn, at 1.7 and 2.6 times the measured."}, "notes": ["BoltzTraP2 interpolated the bands from 260 irreducible k-points. The sums over the Fermi surface are at 300 K, without spin–orbit coupling. The plasma frequency is Drude's, unscreened. All electrons are taken to have one mean free path λ, which isn't calculated. Correlations that make electrons heavier are left out.", "These are the figures of the magnetic order that is given, and can change much with that order.", "The remaining notes are on the crystal's structure and ground state.", "Without a U, r²SCAN+rVV10 can turn an insulating oxide or halide with moments into a metal.", "r²SCAN+rVV10 can give a metal moments that are too large, or that the real one lacks, and can choose the wrong order."], "caution": "Some of these results are doubtful; see the notes after them.", "values": {"plasma_frequency_eV": 0.81, "rms_fermi_velocity_1e5_m_per_s": 0.97, "resistivity_times_mean_free_path_1e-16_ohm_m2": 77.4, "lowest_plasma_frequency_eV": 0.03, "highest_plasma_frequency_eV": 1.28, "resistivity_times_mean_free_path_along_best_axis_1e-16_ohm_m2": 31.4, "resistivity_times_mean_free_path_along_worst_axis_1e-16_ohm_m2": null}, "structure": {"cell": {"a": 10.801, "b": 7.815, "c": 6.785, "beta": 101.31}, "sites": [["Tc", "4i", 0.0813, 0, 0.2941], ["Cl", "4i", 0.144, 0, 0.6438], ["Cl", "4i", 0.2764, 0, 0.2344], ["Cl", "8j", 0.0618, 0.2896, 0.2858], ["F", "2a", 0, 0, 0]], "relaxed_in": "r²SCAN+rVV10", "starting_structure": "a calculated one from the Alexandria database"}, "ground_state": {"method": "r²SCAN+rVV10", "program": "dft", "energy_above_hull_meV_per_atom": 51, "magnetic_order": "antiferromagnetic"}, "notes_on_the_results": {"notes": ["The plasma frequency is 1.28 eV along b, 0.59 along a and 0.03 normal to the ab plane, with a root mean square of 0.81. On their own k-mesh, these sums have 0.68 states per eV and atom at the Fermi level.", "The resistivity times λ is 31.4 × 10⁻¹⁶ Ω m² along b, 145 along a and 34000 normal to the ab plane, with a harmonic mean of 77.4. A product of over 999 isn't given as a value, since it is only rough, and the k-mesh's noise can make it far too low.", "A plasma frequency under 0.2 eV may be mostly the k-mesh's noise.", "The remaining notes are on the crystal's structure and ground state.", "The ground state's Fermi level lies about 0.3 eV below a gap of about 1.0 eV, with 2 holes between them for every 22 atoms."]}, "run_times": {"this_property": ["r²SCAN+rVV10 single point with band energies, 5 runs (22 atoms, 192 k-points, spin-polarised): from 76 s (bands at 44 k-points) to 2.9 min (bands at 320 k-points) on 16 vCPUs (Intel Xeon), summing to 10 min.", "BoltzTraP2, band interpolation and Boltzmann transport, 3 runs (22 atoms, 8 bands): from 2 s (44 irreducible k-points) to 3 s (260 irreducible k-points) on 4 vCPUs (AMD EPYC), summing to 7 s.", "Together these used 2.7 vCPU-hours."]}}